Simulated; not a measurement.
{"formula": "TiNbIr2", "space_group": "P4/mmm", "property": "surface energy and work function", "of": {"face": "(1 0 2)", "termination": "Ir, with TiNb at 0.12 Å beneath it as cut"}, "method": {"name": "r²SCAN on a slab", "program": "dft", "known_error": "In our r²SCAN tests, work functions were 0.2 eV too low on average and up to 0.7 (37 faces of 16 crystals), and five elements' mean surface energies within 21% of measurement; compounds' are untested."}, "notes": ["The surface stress is rough: in our test on one face of a metal, it went from 0.8 to 1.9 N/m with the mesh and the thickness.", "The slab is bare and stoichiometric. A learned potential (PET-OMat) chose its cut and starting positions, from which r²SCAN relaxed it. A reconstruction may have been missed, and no other thickness was tried.", "The values leave out spin–orbit coupling."], "values": {"surface_energy_J_per_m2": 2.19, "work_function_eV": 4.26, "tensile_surface_stress_averaged_over_directions_N_per_m": 4.0, "outer_atoms_move_out_from_slab_middle_A": {"Ir": -0.38}}, "structure": {"cell": {"a": 2.921, "c": 7.204}, "sites": [["Ti", "1a", 0, 0, 0], ["Nb", "1b", 0, 0, 0.5], ["Ir", "2h", 0.5, 0.5, 0.2239]], "relaxed_in": "r²SCAN", "starting_structure": "a calculated one from the Open Quantum Materials Database", "slab": {"atoms": 28, "thickness_A": 15.9, "surface_cell": {"a": 2.92, "b": 9.28, "gamma": 90.0}}}, "ground_state": {"method": "r²SCAN", "program": "dft", "energy_above_hull_meV_per_atom": 0, "magnetic_order": "none"}, "notes_on_the_results": {"notes": ["The cut breaks 14.8 Nb–Ir (2.87 Å), 14.8 Ti–Ir (2.62 Å), 7.4 Ir–Ir (2.92 Å), 3.7 Nb–Nb (2.92 Å) and 3.7 Ti–Ti (2.92 Å) bonds per nm², for the two new faces together."]}, "run_times": {"this_property": ["The learned potential PET-OMat, first guess at the structure, which DFT may not use (4 atoms): 7 s on 4 vCPUs (Intel Xeon).", "The learned potential PET-OMat, screening and relaxations of candidate slabs, 3 runs (at most 112 atoms): from 17 s (1 face) to 2.4 min (14 faces) on 16 vCPUs (AMD EPYC), summing to 3.1 min.", "r²SCAN relaxation in a fixed cell, 2 runs (cell with vacuum): 42 s (8 atoms, 169 k-points, 6 steps) and 2.8 min (28 atoms, 52 k-points, 5 steps) on 4 vCPUs (Intel Xeon).", "r²SCAN relaxation in a fixed cell, 3 runs (cell with vacuum): from 21 s (16 atoms, 81 k-points, 4 steps) to 63 s (20 atoms, 65 k-points, 5 steps) on 16 vCPUs (Intel Xeon), summing to 1.8 min.", "r²SCAN single point, 6 runs: from 24 s (4 atoms, 3,249 k-points) to 4.6 min (28 atoms, 114 k-points, cell with vacuum) on 4 vCPUs (Intel Xeon), summing to 7.9 min.", "r²SCAN single point, 3 runs (cell with vacuum): from 32 s to 45 s (both of those: 20 atoms, 152 k-points) on 16 vCPUs, summing to 1.9 min.", "Together these used 2.6 vCPU-hours.", "These runs were for 5 cuts of its faces together."]}}